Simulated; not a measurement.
{"material": "HfO2 with Pb on 3.12% of the cation sites and compensating vacancies on 1.56% of the O sites, stress-free", "wanted": "its permittivity, stiffness and piezoelectric constants", "series": ["HfO2 with 1 X on cation sites and 1 anion vacancy, in a cell of 32 formula units, stress-free: the element X changes", "Fluorite oxides with 1 Pb on cation sites and 1 anion vacancy, in a cell of 32 formula units, stress-free: the host changes", "HfO2 with n Pb on cation sites and n anion vacancies, in a cell of 32 formula units, stress-free: the number n changes"], "method": "Plane-wave PAW DFT in our DFT code, at 0 K, in a neutral periodic cell of 32 formula units, Hf31PbO63, with a smooth cutoff centred at 570 eV (510 in HSE06). Structures were searched with the learned potential PET-MAD, and relaxed on the forces of r²SCAN+rVV10. The cations are in one fixed quasi-random arrangement. Vacancies and guest anions are on the lowest sites that a search of each stress-free phase found. The search for the tetragonal phase leans against forms in which Hf and Zr lose their eighth bond, so such a form can lie lower. The cell's edges are relaxed and its angles held, but for the monoclinic one. Values in r²SCAN, PBEsol, LDA and HSE06 are each relaxed again in that functional, on its own lattice. Gaps are between the last filled and the first empty level on four k-points that include Γ, after a search for lower electronic states. Optical permittivities and Born charges are by perturbation theory, on k-points that our DFT code refines. The ions' harmonic response, the stiffness and the Berry phases are by finite differences on the k-point (¼, ¼, ¼), and in HSE06 on those four points.", "definitions": "Permittivities are relative and at fixed strain, stiffnesses are at fixed field, and piezoelectric constants are the proper ones. All are those of one domain, with no part from moving walls, hopping defects or a change of phase. Axes 1, 2 and 3 are x, y and z, which lie along or near each cell's a, b and c. In the polar phase a is the long axis, and c points along the polarisation as counted from the fluorite structure. The tetragonal phase has a cell like the fluorite's, and its fourfold axis is that of its largest shift, which is usually a. d33f is along c, with the plane across it clamped. A mean is a third of the trace. The effective polar frequency is that at which one vibration with all the Born charges' strength would give the ions' part of the permittivity. The shifts are means along axis 3, for a field or a strain along it, and linearity is tested only there. Coordinations are Hoppe's effective ones.", "known_errors": ["Mean errors of r²SCAN+rVV10 against measurements at room temperature, with marks that were set beforehand: monoclinic and polar fluorites' static permittivity, 17% on 4 values (mark 25%); bulk yttria-stabilised zirconia's static permittivity, 21% on 4 values (mark 20%) and 44% on 1 change with doping, which misses; doped tetragonal and cubic films' static permittivity, 41% on 6 values (mark 25%), which misses; yttria-stabilised zirconia's optical permittivity, 9% on 1 value (mark 10%).", "For HfO2 and its alloys alone, the sizes were off by these amounts: static permittivity −31 to +145% (8 values).", "For ZrO2 and its alloys alone, the sizes were off by these amounts: static permittivity −11 to +27% (6 values); optical permittivity +9% (1 value).", "Laboratories differ by up to about half on these permittivities. Stiffnesses, piezoelectric constants, strained films and uncompensated vacancies weren't checked against measurements.", "Against denser k-meshes, in one or two doped cells, the semilocal permittivities, stiffnesses and e33 moved by 0.2% at most, and the shears' e by under 2%, but the one k-point splits tetragonal HfO2's two equal principal values by up to 6%.", "In 16 polar cells VASP, along our DFT code's patterns of shifts, differed on average by 2.9% in the ions' part of ε33, 3.7% in e33 and 0.6% in C33.", "In 3 doped hafnias, the standard deviation between two or three quasi-random arrangements was 0 to 2% in the monoclinic phase's mean static permittivity, 1 to 5% in the polar one's, 18 to 39% in the tetragonal one's and 7 to 43% in e33.", "In 5 doped zirconias, the standard deviation between two or three quasi-random arrangements was 0 to 1% in the monoclinic phase's mean static permittivity, 1 to 10% in the polar one's, 2 to 7% in the tetragonal one's and 3 to 32% in e33."], "doubts": ["Some of these results are doubtful; see the notes after them."], "phases": {"polar orthorhombic (Pca2₁)": {"mean_static_permittivity": {"r²SCAN+rVV10": 21.5, "r²SCAN": 22.2, "PBEsol": 22.8, "LDA": 21.6, "HSE06": 21.4}, "static_permittivity_11_22_33": {"r²SCAN+rVV10": [19.4, 22.6, 22.4], "r²SCAN": [19.9, 23.4, 23.1], "PBEsol": [20.6, 24.4, 23.4], "LDA": [19.6, 23.2, 22.1], "HSE06": [19.2, 22.4, 22.6]}, "mean_optical_permittivity": {"r²SCAN+rVV10": 4.8, "r²SCAN": 4.77, "PBEsol": 5.22, "LDA": 5.24, "HSE06": 4.47}, "e33_C_per_m2": {"r²SCAN+rVV10": -1.33, "r²SCAN": -1.21, "PBEsol": -1.28, "LDA": -1.43, "HSE06": -1.22}, "e31_C_per_m2": {"r²SCAN+rVV10": -1.59, "r²SCAN": -1.85, "PBEsol": -1.56, "LDA": -1.29, "HSE06": -1.88}, "e32_C_per_m2": {"r²SCAN+rVV10": -1.56, "r²SCAN": -1.56, "PBEsol": -1.51, "LDA": -1.49, "HSE06": -1.5}, "e15_C_per_m2": {"r²SCAN+rVV10": -0.23, "r²SCAN": -0.3, "PBEsol": -0.23, "LDA": -0.16, "HSE06": -0.32}, "e24_C_per_m2": {"r²SCAN+rVV10": 0.61, "r²SCAN": 0.6, "PBEsol": 0.65, "LDA": 0.68, "HSE06": 0.51}, "d33_pm_per_V": {"r²SCAN+rVV10": -1.9, "r²SCAN": -1.4, "PBEsol": -1.8, "LDA": -2.4, "HSE06": -1.4}, "d31_pm_per_V": {"r²SCAN+rVV10": -2.6, "r²SCAN": -3.9, "PBEsol": -2.7, "LDA": -1.5, "HSE06": -4.1}, "d32_pm_per_V": {"r²SCAN+rVV10": -2.5, "r²SCAN": -2.3, "PBEsol": -2.5, "LDA": -2.5, "HSE06": -2.0}, "d15_pm_per_V": {"r²SCAN+rVV10": -2.5, "r²SCAN": -3.4, "PBEsol": -2.6, "LDA": -1.6, "HSE06": -3.7}, "d24_pm_per_V": {"r²SCAN+rVV10": 6.5, "r²SCAN": 6.5, "PBEsol": 7.4, "LDA": 7.4, "HSE06": 5.4}, "d33f_pm_per_V": {"r²SCAN+rVV10": -3.46, "r²SCAN": -3.11, "PBEsol": -3.47, "LDA": -3.74, "HSE06": -3.11}, "C11_C22_C33_GPa": {"r²SCAN+rVV10": [390, 386, 385], "r²SCAN": [367, 385, 387], "PBEsol": [371, 368, 367], "LDA": [408, 385, 380], "HSE06": [359, 391, 391]}, "C23_C13_C12_GPa": {"r²SCAN+rVV10": [124, 111, 144], "r²SCAN": [123, 103, 134], "PBEsol": [121, 110, 140], "LDA": [128, 125, 158], "HSE06": [123, 98, 131]}, "C44_C55_C66_GPa": {"r²SCAN+rVV10": [95, 93, 128], "r²SCAN": [93, 86, 123], "PBEsol": [87, 86, 120], "LDA": [92, 95, 130], "HSE06": [95, 85, 123]}, "Hill_bulk_and_shear_moduli_GPa": {"r²SCAN+rVV10": [213, 114], "r²SCAN": [206, 111], "PBEsol": [205, 106], "LDA": [221, 113], "HSE06": [205, 111]}, "gap_eV": {"r²SCAN+rVV10": 3.54, "r²SCAN": 3.58, "PBEsol": 3.08, "LDA": 3.06, "HSE06": 4.32}, "lattice_constants_A": {"r²SCAN+rVV10": [5.247, 5.014, 5.061], "r²SCAN": [5.263, 5.028, 5.077], "PBEsol": [5.244, 5.015, 5.06], "LDA": [5.197, 4.973, 5.015], "HSE06": [5.262, 5.033, 5.08]}, "what_explains_them_in_r²SCAN+rVV10": {"volume_per_cation_site_A3": 33.28, "density_g_per_cm3": 10.522, "by_element": {"Pb": {"coordination": 5.9, "bond_A": 2.418, "bader_charge_e": 1.36, "mean_born_charge_e": 3.38, "shift_against_O_pm_per_MV_per_cm": 0.82, "shift_against_O_pm_per_percent_of_strain": -2.03}, "Hf": {"coordination": 6.7, "bond_A": 2.129, "bader_charge_e": 2.73, "mean_born_charge_e": 5.21, "shift_against_O_pm_per_MV_per_cm": 0.72, "shift_against_O_pm_per_percent_of_strain": -1.0}, "O": {"coordination": 3.4, "bond_A": 2.13, "bader_charge_e": -1.36, "mean_born_charge_e": -2.62}}, "largest_shear_stress_that_the_held_shape_leaves_GPa": 0.3, "anions'_mean_polar_shift_A": 0.285, "vacancies'_and_guest_anions'_sites": [{"what": "anion vacancy", "bonded_sites": ["Hf", "Hf", "Pb"], "nearest_dopant_A": 2.0}], "effective_polar_frequency_per_cm": 305, "ions'_part_of_the_permittivity_33": {"linear": 17.7, "between fields of ±1 MV/cm": 17.7}, "with_the_ions_clamped": {"e33_C_per_m2": 0.62, "C33_GPa": 440}, "ions'_part_of_e33_C_per_m2": {"linear": -1.95, "between strains of ±0.5%": -1.96}}}, "tetragonal (P4₂/nmc)": {"mean_static_permittivity": {"r²SCAN+rVV10": 28.0, "r²SCAN": 30.1, "PBEsol": 29.8, "HSE06": 28.8}, "static_permittivity's_principal_values": {"r²SCAN+rVV10": [22.6, 30.3, 31.2], "r²SCAN": [22.8, 33.6, 33.8], "PBEsol": [24.2, 32.0, 33.2], "HSE06": [22.3, 31.1, 33.0]}, "mean_optical_permittivity": {"r²SCAN+rVV10": 4.8, "r²SCAN": 4.77, "PBEsol": 5.22, "HSE06": 4.48}, "Hill_bulk_and_shear_moduli_GPa": {"r²SCAN+rVV10": [213, 84]}, "gap_eV": {"r²SCAN+rVV10": 4.19, "r²SCAN": 4.23, "PBEsol": 3.73, "HSE06": 5.05}, "lattice_constants_A": {"r²SCAN+rVV10": [5.077, 5.15, 5.089], "r²SCAN": [5.09, 5.173, 5.1], "PBEsol": [5.076, 5.145, 5.088], "HSE06": [5.091, 5.17, 5.1]}, "share_of_Hf_and_Zr_with_eight_bonds_of_those_that_vacancies_allow": {"r²SCAN+rVV10": 0.37, "r²SCAN": 0.37, "PBEsol": 0.37, "HSE06": 0.33}, "no_value": {"LDA": "It distorted past our own limits for counting it as that phase. It ended 0.42 Å rms from the pure tetragonal phase, with 9 atoms over 0.7 Å from its sites, and 21% of the way to the antipolar phase."}, "what_explains_them_in_r²SCAN+rVV10": {"volume_per_cation_site_A3": 33.27, "density_g_per_cm3": 10.526, "by_element": {"Pb": {"coordination": 6.3, "bond_A": 2.456, "bader_charge_e": 1.4, "mean_born_charge_e": 3.37, "shift_against_O_pm_per_MV_per_cm": 1.45}, "Hf": {"coordination": 6.7, "bond_A": 2.134, "bader_charge_e": 2.73, "mean_born_charge_e": 5.24, "shift_against_O_pm_per_MV_per_cm": 1.02}, "O": {"coordination": 3.4, "bond_A": 2.138, "bader_charge_e": -1.37, "mean_born_charge_e": -2.63}}, "largest_shear_stress_that_the_held_shape_leaves_GPa": 1.1, "anions'_mean_tetragonal_shift_along_a_b_c_A": [0.06, 0.23, 0.0], "vacancies'_and_guest_anions'_sites": [{"what": "anion vacancy", "bonded_sites": ["Hf", "Hf", "Hf", "Pb"], "nearest_dopant_A": 2.1}], "effective_polar_frequency_per_cm": 259, "ions'_part_of_the_permittivity_33": {"linear": 26.2, "between fields of ±1 MV/cm": 26.3}}}, "monoclinic (P2₁/c)": {"mean_static_permittivity": {"r²SCAN+rVV10": 17.9, "r²SCAN": 18.3, "PBEsol": 18.9, "LDA": 18.1, "HSE06": 17.5}, "static_permittivity's_principal_values": {"r²SCAN+rVV10": [14.9, 18.9, 20.0], "r²SCAN": [15.3, 19.2, 20.3], "PBEsol": [15.7, 19.8, 21.1], "LDA": [14.9, 18.9, 20.4], "HSE06": [15.0, 18.3, 19.3]}, "mean_optical_permittivity": {"r²SCAN+rVV10": 4.67, "r²SCAN": 4.63, "PBEsol": 5.05, "LDA": 5.09, "HSE06": 4.33}, "Hill_bulk_and_shear_moduli_GPa": {"r²SCAN+rVV10": [173, 99]}, "gap_eV": {"r²SCAN+rVV10": 3.4, "r²SCAN": 3.4, "PBEsol": 2.94, "LDA": 2.94, "HSE06": 4.12}, "lattice_constants_A": {"r²SCAN+rVV10": [5.256, 5.081, 5.204], "r²SCAN": [5.294, 5.109, 5.203], "PBEsol": [5.271, 5.091, 5.197], "LDA": [5.214, 5.042, 5.161], "HSE06": [5.305, 5.125, 5.196]}, "what_explains_them_in_r²SCAN+rVV10": {"angles_deg": [90.0, 90.0, 99.0], "volume_per_cation_site_A3": 34.32, "density_g_per_cm3": 10.204, "by_element": {"Pb": {"coordination": 5.3, "bond_A": 2.389, "bader_charge_e": 1.37, "mean_born_charge_e": 3.34, "shift_against_O_pm_per_MV_per_cm": 1.07}, "Hf": {"coordination": 6.7, "bond_A": 2.124, "bader_charge_e": 2.72, "mean_born_charge_e": 5.15, "shift_against_O_pm_per_MV_per_cm": 0.51}, "O": {"coordination": 3.4, "bond_A": 2.127, "bader_charge_e": -1.36, "mean_born_charge_e": -2.59}}, "largest_shear_stress_that_the_held_shape_leaves_GPa": 0.4, "vacancies'_and_guest_anions'_sites": [{"what": "anion vacancy", "bonded_sites": ["Hf", "Hf", "Pb"], "nearest_dopant_A": 2.1}], "effective_polar_frequency_per_cm": 338, "ions'_part_of_the_permittivity_33": {"linear": 14.1, "between fields of ±1 MV/cm": 14.1}}}}, "changes": {"from": "HfO2, stress-free", "the polar phase's mean static permittivity": {"r²SCAN+rVV10": 0.6, "r²SCAN": 0.6, "PBEsol": 0.5, "LDA": 0.5, "HSE06": 0.6, "methods_agree_on_the_sign": "yes"}, "the polar phase's e33, in C/m²": {"r²SCAN+rVV10": 0.07, "r²SCAN": 0.06, "PBEsol": 0.06, "LDA": 0.04, "HSE06": 0.08, "methods_agree_on_the_sign": "yes"}, "the polar phase's d33 with its plane clamped, in pm/V": {"r²SCAN+rVV10": -0.04, "r²SCAN": -0.01, "PBEsol": -0.05, "LDA": -0.1, "HSE06": 0.0, "methods_agree_on_the_sign": "too close to tell"}, "the tetragonal phase's mean static permittivity": {"r²SCAN+rVV10": -51.6, "r²SCAN": -92.0, "PBEsol": -55.6, "HSE06": -52.5, "methods_agree_on_the_sign": "yes"}, "the monoclinic phase's mean static permittivity": {"r²SCAN+rVV10": 0.6, "r²SCAN": 0.7, "PBEsol": 0.7, "LDA": 0.6, "HSE06": 0.5, "methods_agree_on_the_sign": "yes"}}, "r²SCAN+rVV10_structure_of_the_polar_phase": {"cell_A": [[10.493, 0.0, 0.0], [0.0, 10.027, 0.0], [0.0, 0.0, 10.122]], "fractional_positions": {"Pb": "0.0007 0.0232 0.0035", "Hf": "0.9806 0.9892 0.5020; 0.0138 0.7606 0.7550; 0.0151 0.7575 0.2490; 0.9825 0.4852 0.9981; 0.9818 0.4953 0.5016; 0.0161 0.2610 0.7426; 0.0100 0.2638 0.2659; 0.7665 0.9889 0.7498; 0.7656 0.9882 0.2495; 0.7383 0.7613 0.0018; 0.7325 0.7588 0.5009; 0.7654 0.4899 0.7502; 0.7649 0.4915 0.2486; 0.7290 0.2568 0.9991; 0.7296 0.2557 0.4988; 0.4831 0.9881 0.0003; 0.4815 0.9882 0.5004; 0.5174 0.7577 0.7510; 0.5160 0.7573 0.2503; 0.4874 0.4931 0.9995; 0.4825 0.4907 0.4980; 0.5168 0.2569 0.7475; 0.5147 0.2565 0.2496; 0.2651 0.9862 0.7523; 0.2647 0.9866 0.2531; 0.2348 0.7547 0.0000; 0.2302 0.7577 0.5013; 0.2662 0.4932 0.7466; 0.2642 0.4893 0.2469; 0.2487 0.2610 0.9893; 0.2343 0.2560 0.4975", "O": "0.8674 0.8554 0.8747; 0.8802 0.8514 0.6259; 0.8668 0.8535 0.3781; 0.8779 0.8459 0.1302; 0.9336 0.5858 0.8201; 0.8141 0.5887 0.5694; 0.9322 0.5864 0.3195; 0.8149 0.5832 0.0665; 0.8669 0.3489 0.8745; 0.8815 0.3557 0.6235; 0.8644 0.3543 0.3767; 0.8865 0.3468 0.1255; 0.9319 0.0901 0.7895; 0.8098 0.0843 0.5595; 0.9338 0.0870 0.3143; 0.7978 0.0905 0.0730; 0.6168 0.8945 0.8770; 0.6304 0.8941 0.6256; 0.6152 0.8928 0.3758; 0.6308 0.8937 0.1261; 0.6843 0.6600 0.8181; 0.5642 0.6594 0.5682; 0.6828 0.6582 0.3195; 0.5673 0.6597 0.0699; 0.6162 0.3951 0.8731; 0.6320 0.3936 0.6241; 0.6148 0.3938 0.3741; 0.6335 0.3930 0.1248; 0.6807 0.1587 0.8178; 0.5626 0.1588 0.5684; 0.6804 0.1592 0.3185; 0.5551 0.1623 0.0663; 0.3696 0.8520 0.8764; 0.3807 0.8535 0.6270; 0.3659 0.8511 0.3767; 0.3860 0.8546 0.1256; 0.4335 0.5894 0.8192; 0.3157 0.5889 0.5685; 0.4312 0.5858 0.3156; 0.3152 0.5832 0.0677; 0.3706 0.3565 0.8702; 0.3828 0.3532 0.6217; 0.3637 0.3533 0.3710; 0.3855 0.3547 0.1213; 0.4286 0.0911 0.8220; 0.3130 0.0871 0.5690; 0.4313 0.0876 0.3196; 0.3010 0.0855 0.0680; 0.1243 0.8875 0.8749; 0.1291 0.8961 0.6266; 0.1149 0.8935 0.3781; 0.1444 0.8742 0.1354; 0.1819 0.6568 0.8189; 0.0645 0.6605 0.5728; 0.1825 0.6547 0.3248; 0.0698 0.6452 0.0749; 0.1200 0.3929 0.8750; 0.1342 0.3944 0.6230; 0.1152 0.3971 0.3755; 0.1316 0.3612 0.1225; 0.1793 0.1571 0.8216; 0.0629 0.1650 0.5584; 0.1791 0.1580 0.3144"}}, "notes_on_the_results": {"doubts": ["In every method the tetragonal cell has distorted with the cell's own period, and only 33 to 37% of the Hf and Zr that could have eight bonds keep them. That can halve its permittivity."]}, "run_times": ["one phase's search with PET-MAD, and its r²SCAN+rVV10 relaxations in our DFT code, 6 runs (95 atoms): 303 to 2,227 s each on 8 vCPUs (AMD EPYC).", "r²SCAN+rVV10 relaxations and responses to fields and strains, for 3 phases, in our DFT code (95 atoms): 5,412 s on 16 vCPUs (Intel Xeon).", "the phases relaxed again in r²SCAN, in our DFT code, with steps from PET-MAD (95 atoms): 222 s on 8 vCPUs (AMD EPYC).", "r²SCAN relaxations and responses to fields and strains, for 3 phases, in our DFT code (95 atoms): 3,067 s on 16 vCPUs (AMD EPYC).", "the phases relaxed again in PBEsol, in our DFT code, with steps from PET-MAD (95 atoms): 143 s on 8 vCPUs (AMD EPYC).", "PBEsol relaxations and responses to fields and strains, for 3 phases, in our DFT code (95 atoms): 1,405 s on 16 vCPUs (AMD EPYC).", "the phases relaxed again in LDA, in our DFT code, with steps from PET-MAD (95 atoms): 345 s on 8 vCPUs (AMD EPYC).", "LDA relaxations and responses to fields and strains, for 2 phases, in our DFT code (95 atoms): 1,178 s on 16 vCPUs (AMD EPYC).", "HSE06 relaxations and responses to fields and strains, for 3 phases, in our DFT code (95 atoms): 521 s on one H200."]}